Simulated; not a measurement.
{"formula": "La3Ga5SnO14", "space_group": "P321", "property": "large polarons", "method": {"name": "r²SCAN, by Fröhlich's model and Feynman's solution of it, from the band masses, the Born charges and the vibrations at Γ", "program": "dft", "known_error": "In our tests on six simple semiconductors and halides, the electrons' coupling lay within 20% of the value that follows from measurements in five (listed by Devreese, arXiv:cond-mat/0004497) and was half of it in CuCl (whose measured phonon we took from memory), and holes, edges of d or f bands and compounds of Pb, Bi or Po weren't tested."}, "notes": ["The values leave out spin–orbit coupling.", "The remaining notes are on the crystal's structure and ground state.", "The gap in r²SCAN is typically 20 to 30% too narrow, by our tests."], "caution": "Some of these results are doubtful; see the notes after them.", "structure": {"cell": {"a": 8.281, "c": 5.167}, "sites": [["La", "3e", 0.4279, 0, 0], ["Ga", "2d", "1/3", "2/3", 0.4697], ["Ga", "3f", 0.7558, 0, 0.5], ["Sn", "1a", 0, 0, 0], ["O", "2d", "1/3", "2/3", 0.8191], ["O", "6g", 0.0828, 0.2266, 0.7585], ["O", "6g", 0.147, 0.6886, 0.3049]], "relaxed_in": "r²SCAN", "starting_structure": "a measured one from the Crystallography Open Database"}, "values": {"electron_frohlich_coupling": null, "electron_polaron_binding_meV": null, "electron_polaron_mass_m_e": null, "hole_frohlich_coupling": null, "hole_polaron_binding_meV": null, "hole_polaron_mass_m_e": null, "mean_longitudinal_polar_phonon_meV": null}, "ground_state": {"method": "r²SCAN", "program": "dft", "energy_above_hull_meV_per_atom": 0, "magnetic_order": "none"}, "notes_on_the_results": {"notes": ["A vibration at Γ is too near zero to tell whether the crystal would distort. It lies at 20i cm⁻¹, and its kinetic energy is 64% O and 27% La. The model can't be solved with that vibration. ε∞, which doesn't depend on the vibrations, is 3.80."]}, "run_times": {"this_property": ["r²SCAN DFPT Γ-point phonons, permittivity and Born charges with their ground state (23 atoms, 36 k-points, 36-point k-mesh for the density and further k-points of its own for the field's response): 80 s on 16 vCPUs (AMD EPYC).", "r²SCAN single point with band energies, 2 runs (23 atoms, 36 k-points): 13 s (bands at 71 k-points) and 17 s (bands at 56 k-points) on 16 vCPUs (AMD EPYC).", "r²SCAN single point with band energies (23 atoms, 36 k-points, bands at 1 k-point): 15 s on 4 vCPUs (AMD EPYC).", "Together these used 30 vCPU-minutes."]}}